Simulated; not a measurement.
{"formula": "NpTe2", "space_group": "P4/nmm", "property": "plasma frequency and Fermi velocity", "method": {"name": "r²SCAN+rVV10", "program": "The DFT code and BoltzTraP2 26.3.1", "known_error": "In our tests on 28 metals, its plasma frequencies missed the measured ones by 13% in the median and were mostly too high, most of all in the magnets Fe and FeSn, at 1.7 and 2.6 times the measured."}, "notes": ["BoltzTraP2 interpolated the bands from 512 irreducible k-points. The sums over the Fermi surface are at 300 K, without spin–orbit coupling, averaged over magnetic domains. The plasma frequency is Drude's, unscreened. All electrons are taken to have one mean free path λ, which isn't calculated. Correlations that make electrons heavier are left out.", "In reality an actinide's 5f bands are much changed by spin–orbit coupling and by correlation, which are left out, so these figures are only a rough guide wherever those bands reach the Fermi level.", "These are the figures of the magnetic order that is given, and can change much with that order.", "The remaining notes are on the crystal's structure and ground state.", "A partly filled 5f shell has several states in r²SCAN, and a calculation can end in one that is up to 0.1 eV per atom above the lowest, with another gap and another ranking of the magnetic orders. In our tests, r²SCAN's volumes for metals with moments on uranium, plutonium or americium ran from 6% too small to 15% too large.", "The ground state's moments on neptunium are the spins alone, without the orbital moments that spin–orbit coupling brings. The real moments on neptunium, and their order, may be quite different, and in many such metals they vanish.", "DFT can miss strong correlation in the 5f bands of neptunium, so the real states at the Fermi level may be quite different.", "r²SCAN+rVV10 can give a metal moments that are too large, or that the real one lacks, and can choose the wrong order."], "caution": "The crystal's structure or ground state is in some doubt; see the notes after the results.", "structure": {"origin_choice": 2, "cell": {"a": 4.472, "c": 8.99}, "sites": [["Np", "2c", 0.25, 0.25, 0.2716], ["Te", "2a", 0.75, 0.25, 0], ["Te", "2c", 0.25, 0.25, 0.6336]], "relaxed_in": "r²SCAN+rVV10", "starting_structure": "a calculated one from the Materials Project"}, "values": {"plasma_frequency_eV": 4.42, "rms_fermi_velocity_1e5_m_per_s": 10.7, "resistivity_times_mean_free_path_1e-16_ohm_m2": 28.5, "lowest_plasma_frequency_eV": 0.74, "highest_plasma_frequency_eV": 5.39, "resistivity_times_mean_free_path_along_best_axis_1e-16_ohm_m2": 19.4, "resistivity_times_mean_free_path_along_worst_axis_1e-16_ohm_m2": 520, "spin_polarisation_of_current_percent": -22}, "ground_state": {"method": "r²SCAN+rVV10", "program": "dft", "energy_above_hull_meV_per_atom": 0, "magnetic_order": "ferromagnetic", "kind_of_order_is_decided_in_this_method": false}, "notes_on_the_results": {"notes": ["The plasma frequency is 5.39 eV in the ab plane and 0.74 along c, with a root mean square of 4.42.", "The resistivity times λ is 19.4 × 10⁻¹⁶ Ω m² in the ab plane and 520 along c, with a harmonic mean of 28.5.", "The mean plasma frequency is 2.76 eV for the majority spin and 3.45 eV for the minority spin, which add in squares. In these sums the two spins have 0.12 and 0.07 states per eV and atom, with root-mean-square velocities of 8.46 and 13.5 × 10⁵ m/s. With one relaxation time, the current's spin polarisation is 22%, in favour of the minority spin.", "The remaining notes are on the crystal's structure and ground state.", "The magnetic order is undecided, since an order that lay near or below parallel spins in rougher runs has no final run on this structure.", "A distortion to a lower symmetry strains the crystal by up to 0.7%, which is averaged out in the structure that is given."]}, "run_times": {"this_property": ["r²SCAN+rVV10 single point with band energies, 5 runs (6 atoms, 486 k-points, spin-polarised): from 71 s (bands at 320 k-points) to 1.7 min (bands at 512 k-points) on 16 vCPUs (AMD EPYC), summing to 6.6 min.", "BoltzTraP2, band interpolation and Boltzmann transport, 3 runs (6 atoms): from 7 s (7 bands, 90 irreducible k-points) to 10 s (6 bands, 512 irreducible k-points) on 4 vCPUs (AMD EPYC), summing to 25 s.", "Together these used 1.8 vCPU-hours."]}}